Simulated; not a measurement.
{"formula": "AlPO4·2H2O", "space_group": "P2_1/c", "property": "lattice thermal conductivity", "of": {"temperature_K": 600}, "method": {"name": "the phonons' Boltzmann equation with three-phonon, four-phonon and isotope scattering, and wave-like tunnelling between branches, on forces from r²SCAN", "program": "The DFT code, phono3py 4.13 and FourPhonon 1.3, with our own scripts for the force constants", "known_error": "In our tests near 300 K, some in PBEsol, crystals that were too anharmonic for this method or had imaginary modes came out at 0.3 to 4 times the measured value."}, "notes": ["An element's sites are numbered in the order in which the structure lists them.", "Wavevectors q are in the reciprocal axes of the conventional cell.", "The remaining notes are on the crystal's structure and ground state.", "The gap in r²SCAN is typically 20 to 30% too narrow, by our tests."], "caution": "Some of these results are doubtful; see the notes after them.", "structure": {"cell": {"a": 5.167, "b": 9.56, "c": 9.816, "beta": 121}, "sites": [["Al", "4e", 0.102, 0.1769, 0.1971], ["H", "4e", 0.1158, 0.04, 0.7721], ["H", "4e", 0.2944, 0.1657, 0.5004], ["H", "4e", 0.394, 0.5638, 0.322], ["H", "4e", 0.4364, 0.6698, 0.0292], ["P", "4e", 0.2733, 0.6446, 0.682], ["O", "4e", 0.09, 0.6754, 0.7625], ["O", "4e", 0.1296, 0.7163, 0.5193], ["O", "4e", 0.189, 0.557, 0.3044], ["O", "4e", 0.2837, 0.0155, 0.1674], ["O", "4e", 0.3522, 0.1422, 0.4228], ["O", "4e", 0.4053, 0.2027, 0.7124]], "relaxed_in": "r²SCAN", "starting_structure": "a measured one from the Crystallography Open Database"}, "values": {"conductivity_W_per_m_K": null}, "ground_state": {"method": "r²SCAN", "program": "dft", "energy_above_hull_meV_per_atom": 0, "magnetic_order": "none"}, "notes_on_the_results": {"notes": ["The conductivity isn't settled, since the calculation gives its phonons a mean width of 52.8% of their frequencies, counting none as over 100%, which is too wide for the method, whose limit is 8%. That width may be the method's error, since the crystal has stiff bonds, with phonons up to 3555 cm⁻¹, and where such bonds swing, as in a molecular ion, this method can overstate four-phonon scattering. Without four-phonon scattering, whose calculated rates are unsure once they are so high, the mean width would be 7.0%. The fitted force constants give no imaginary phonon.", "The solution itself came to 1.65 W/(m K), as a mean over directions. That and the figures below may be far off, and count as no values. In our tests, crystals that were too anharmonic mostly came out at 0.4 to 0.9 times their measured conductivities, but CuI at 4 times. The force constants were fitted to the forces in 70 randomly displaced supercells, with Born charges found by perturbation theory with r²SCAN.", "By direction, the solution came to 2.25 W/(m K) along a, 1.31 along b and 1.58 along c, and its principal values are 1.31, 1.39 and 2.26. The lowest lies along b.", "The heat capacity is 3.51 MJ/(m³ K). In displacements as large as classical thermal motion's, the cubic forces are 20% of the harmonic ones. The strongest bonds set that figure, which says little of a loosely held atom. Over all the modes, most of which carry little heat, the phonons' widths are on average 52.8% of their frequencies, and would be 7.0% without four-phonon scattering. Four-phonon collisions make 75% of the scattering of those that carry the heat.", "Half of the heat is carried by phonons below 166 cm⁻¹, and nine tenths below 382, in a spectrum that reaches 3555 and whose widest gap runs from 1684 to 3200. Half is carried by free paths of over 0.22 nm, in modes that hold 4.6% of the heat capacity. Half is carried by phonons that are faster than 2.1 km/s, and half by those that live longer than 0.12 ps. These medians follow whichever modes still carry the heat, so more scattering can raise them.", "By frequency, in steps of 100 cm⁻¹ from zero, the shares of the heat are 25, 34, 18, 14, 2, 1, 0, 0 and 0%, with 5% above 900. By branch, counted from the lowest at each wavevector, the first 6 carry 11, 8, 2, 1, 3 and 4%, and the other 138 together 71%.", "These are the 8 modes with the largest shares of the heat on this mesh of 63 wavevectors, each with its number of equivalent wavevectors, its frequency, speed and lifetime, and their joint share: branch 1 at q = (1/7, 0, −1/3), ×2, 56 cm⁻¹, 4.7 km/s, 0.71 ps, 6.9%; branch 2 at q = (1/7, 0, −1/3), ×2, 59 cm⁻¹, 4.5 km/s, 0.40 ps, 3.6%; branch 9 at q = (1/7, 1/3, 0), ×4, 130 cm⁻¹, 3.7 km/s, 0.25 ps, 1.7%; branch 2 at q = (0, 0, 1/3), ×2, 49 cm⁻¹, 3.4 km/s, 0.32 ps, 1.7%; branch 6 at q = (1/7, 0, −1/3), ×2, 99 cm⁻¹, 4.3 km/s, 0.20 ps, 1.6%; branch 9 at q = (1/7, 0, −1/3), ×2, 128 cm⁻¹, 3.2 km/s, 0.51 ps, 1.4%; branch 2 at q = (1/7, 0, 0), ×2, 48 cm⁻¹, 4.4 km/s, 0.17 ps, 1.2%; branch 5 at q = (1/7, 0, 0), ×2, 96 cm⁻¹, 6.0 km/s, 0.09 ps, 1.2%. The modes nearest Γ also stand for the longer waves that the mesh misses, so their shares, and those of the lowest frequencies, depend on the mesh. The four-phonon rates are sampled at random, so the lifetime and share of a mode that is scattered mostly that way can be far off.", "It would be 51% higher without four-phonon scattering, the same with one isotope of each element, and the same by relaxation times, which treat every collision as resisting the flow. Tunnelling between modes gives 92% of it, or 1.5 W/(m K), which is left out of the shares of the heat above. In grains of 100 nm, whose walls scatter every phonon, it is 1.65 W/(m K), or 100% as much. That includes 1.5 W/(m K) of tunnelling, which was calculated again with the walls' scattering added to the modes' widths. Of the heat in those grains, tunnelling aside, half is carried below 166 cm⁻¹ and nine tenths below 383, and the lowest three branches carry 21%. With tunnelling, the conductivity within such a grain is 2.25 W/(m K) along a, 1.31 along b and 1.58 along c. Tunnelling isn't calculated again for the mean values without four-phonon scattering and with one isotope of each element, but is held at 1.5 W/(m K).", "By the fitted force constants, the lowest optical mode at Γ is 62 cm⁻¹, with 79% of its kinetic energy on O (35% on O3 and 17% on O1) and 10% on Al; and the lowest mode of the waves that double the cell, at q = (0, 1/2, 0), is 44 cm⁻¹, with 75% of its kinetic energy on O (33% on O3 and 15% on O1) and 13% on Al. A mode can be low because its atoms are heavy, so these shares needn't show which atom is held most loosely.", "At 600 K its phonons are strongly damped. Heat then also shifts their frequencies, which is left out, and can change the value by a third or more. The widths and the four-phonon share may be too high, and the conductivity too low, since the crystal has stiff bonds, with phonons up to 3555 cm⁻¹, and where such bonds swing, as in a molecular ion, this method can overstate four-phonon scattering. Hydrogen's zero-point motion is large, and its effect on the force constants is left out. In our test, r²SCAN gave LiH 1.5 times its measured conductivity, and NaH 3 times a pressed pellet's.", "A separate calculation of its harmonic spectrum, by frozen waves, found no imaginary mode at its own wavevectors."]}, "run_times": {"this_property": ["Drawing of randomly displaced supercells: 7 s on 4 vCPUs (AMD EPYC).", "r²SCAN single point, 74 runs: from 6 s (144 atoms, 4 k-points) to 38 s (240 atoms, 4 k-points) on 16 vCPUs, summing to 19 min.", "r²SCAN DFPT permittivity and Born charges with their ground state (48 atoms, 24 k-points, further k-points of its own for the field's response): 25 s on 16 vCPUs (AMD EPYC).", "phono3py and FourPhonon, phonon Boltzmann transport with three-phonon scattering and randomly sampled four-phonon processes, after a fit of force constants to given forces (48 atoms, 63 three-phonon q-points): 22 min on 16 vCPUs (AMD EPYC).", "Together these used 11 vCPU-hours."]}}